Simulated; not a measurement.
{"formula": "CeAg2In", "space_group": "Fm-3m", "property": "a calculation that gave no result", "of": {"calculation": "magnetocrystalline anisotropy", "settings": {"functional": "r2SCAN", "self-consistent": false}}, "method": {"name": "magnetocrystalline anisotropy, for the crystal as relaxed in r²SCAN", "program": "dft"}, "notes": ["The remaining notes are on the crystal's structure and ground state.", "r²SCAN leaves the 4f electron of trivalent Ce at the Fermi level, which can make an insulator a metal. A partly filled 4f shell has several states in r²SCAN, and a calculation can end in one that is up to 0.1 eV per atom above the lowest.", "r²SCAN can give a metal moments that are too large, or that the real one lacks, and can choose the wrong order."], "caution": "The crystal's structure or ground state is in some doubt; see the notes after the results.", "structure": {"cell": {"a": 7.136}, "sites": [["Ce", "4a", 0, 0, 0], ["Ag", "8c", 0.25, 0.25, 0.25], ["In", "4b", 0.5, 0.5, 0.5]], "relaxed_in": "r²SCAN", "starting_structure": "a measured one from the Crystallography Open Database"}, "ground_state": {"method": "r²SCAN", "program": "dft", "energy_above_hull_meV_per_atom": 0, "magnetic_order": "antiferromagnetic", "kind_of_order_is_decided_in_this_method": false}, "notes_on_the_results": {"notes": ["The anisotropy is not settled, since the spins' response to spin–orbit coupling could not be solved.", "The remaining notes are on the crystal's structure and ground state.", "The magnetic order is undecided, since the states that were compared may fill their orbitals differently."]}, "run_times": {"this_calculation": ["r²SCAN single point with force-theorem magnetic anisotropy, stopped by an error (8 atoms, 216 k-points, spin-polarised): 25 s on 16 vCPUs (AMD EPYC)."]}}